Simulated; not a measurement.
{"material": "amorphous Mo₅₂W₃₃B₁₅", "family": "amorphous metals", "design": {"base": "Mo", "second": "W", "second_percent": 33, "third": "B", "third_percent": 15, "fourth": null, "fourth_percent": 0}, "nominal_atomic_percent": {"B": 15.0, "Mo": 52.0, "W": 33.0}, "method": "One cell of this glass, which learned potentials quenched from the melt and DFT then relaxed. One cell's values scatter about the glass's. So fast a quench leaves more disorder than a real glass has, and the composition may really crystallise or unmix. VASP then calculated the cells in r²SCAN at one k-point, without spin. A cell counts as relaxed if no force is over 0.15 eV/Å. For the moduli, our DFT code relaxed the atoms of this cell further, to a tolerance of 0.01 eV/Å, in r²SCAN at one k-point, at VASP's volume and with spin treated as in VASP. No atom moved by more than 0.03 Å. Our DFT code then relaxed the atoms again under each of six strains, at ±1%. A cell gives no moduli if an atom then moves by over 0.15 Å. One k-point is coarse for a metal, so a finer mesh could move the moduli either way. The moduli are Voigt's averages, an upper bound. Neighbours are counted within the mean of their solid-angle shells (but within 0.4 Å of the sum of their covalent radii for a pair of B or P with B, Si, P or Ge), and their means are over the atoms. The mean bond length averages each kind of bond's median. The formation energy is from the elements' crystals and molecules, whose runs had their own cutoff and k-meshes, with no correction.", "check_against_measurements": {"summary": "Against measurements on amorphous metals, this method's mean error, and its root-mean-square error in a change, were: density 3% high and 9% (31 cases); Young's modulus 9% low and 17% (58 cases, and 2 with no value). Over amorphous materials of all sorts, they were 1% high and 2% for 50 bond lengths, and 1% high and 13% for 53 coordination numbers. No formation energy or thermal conductivity was compared. Magnetisations were compared almost only for alloys rich in Fe, Co and Ni. The spins start parallel, so a dilute alloy can keep a moment here and really be no ferromagnet, as Co₄₅Y₅₅ did, with 0.12 T. Moduli for which DFT relaxed the atoms under strain, as here, weren't compared with measurements. In those that were, a learned potential proposed how the atoms shift, which relaxes them less fully, and so gives stiffer values. So this record's method is probably further below measured moduli, on average, than that comparison shows.", "properties": {"density": {"bar": "missed, with an error in a change of 9%, against a bar of 5.5% and 80% for predicting no change", "least_change_taken_as_resolved": "10%"}, "Young's modulus": {"bar": "unchecked", "least_change_taken_as_resolved": "22%"}}}, "atoms_in_the_cell": {"B": 14, "Mo": 50, "W": 32}, "density_g_per_cm3": 12.654, "youngs_modulus_gpa": 206.778, "mean_coordination": 12.312, "mean_bond_length_angstrom": 2.773, "formation_energy_ev_per_atom": 0.208, "bulk_modulus_gpa": 258.983, "shear_modulus_gpa": 75.636, "failures": [], "structure_from_the_learned_potential": {"cubic_cell_side_angstrom": 11.252, "positions_angstrom": {"B": [[2.312, 5.965, 7.074], [1.477, 9.601, 9.091], [0.415, 8.632, 7.894], [1.71, 5.388, 1.77], [8.508, 7.332, 8.046], [4.22, 7.914, 9.108], [1.188, 0.656, 6.803], [4.201, 4.484, 10.889], [8.735, 0.167, 8.701], [0.13, 6.059, 9.864], [10.51, 6.24, 5.376], [4.832, 3.831, 2.865], [2.235, 1.608, 2.619], [6.312, 2.312, 9.678]], "Mo": [[3.974, 5.48, 8.67], [3.79, 1.177, 6.574], [9.937, 8.061, 1.316], [9.869, 3.023, 1.503], [0.767, 2.608, 11.06], [3.075, 8.467, 3.985], [0.698, 10.512, 0.086], [9.618, 8.98, 7.0], [0.669, 9.332, 3.104], [7.899, 3.155, 11.174], [1.99, 7.364, 8.92], [3.487, 5.79, 5.084], [10.973, 8.351, 10.076], [9.921, 0.978, 10.663], [10.058, 3.836, 6.623], [9.133, 0.898, 6.452], [6.696, 8.677, 7.19], [10.9, 10.748, 5.234], [1.112, 7.588, 5.901], [3.206, 3.737, 6.882], [0.242, 2.168, 8.198], [5.772, 9.348, 10.15], [4.605, 1.398, 3.064], [0.777, 6.486, 3.437], [2.809, 1.005, 0.467], [0.106, 0.721, 2.352], [4.299, 6.831, 10.972], [8.335, 2.391, 8.502], [2.906, 10.397, 2.229], [7.685, 7.699, 2.93], [9.506, 5.063, 3.762], [2.266, 0.301, 4.582], [10.641, 6.447, 7.724], [8.455, 9.253, 9.643], [7.809, 9.696, 5.225], [5.376, 2.465, 0.545], [1.165, 4.52, 8.475], [7.148, 3.211, 2.854], [7.67, 1.022, 1.929], [5.264, 3.316, 5.043], [6.632, 0.001, 7.664], [6.413, 7.003, 8.925], [6.763, 1.027, 4.969], [10.964, 5.603, 0.897], [9.971, 8.125, 4.277], [7.679, 9.798, 1.039], [5.202, 11.001, 0.916], [2.901, 3.223, 4.16], [3.897, 7.697, 6.786], [7.312, 0.513, 10.446]], "W": [[10.905, 10.763, 8.392], [4.758, 10.258, 5.534], [0.491, 2.2, 5.333], [4.95, 8.32, 1.73], [6.097, 10.193, 3.253], [1.955, 9.873, 6.685], [0.665, 3.574, 2.85], [5.794, 5.536, 6.659], [5.712, 2.877, 7.65], [9.178, 10.475, 3.188], [7.052, 7.399, 0.254], [3.152, 9.482, 10.734], [1.834, 7.76, 1.193], [2.082, 0.487, 9.029], [5.82, 5.141, 1.229], [5.636, 7.775, 4.709], [6.17, 4.548, 9.819], [8.258, 6.672, 5.763], [9.075, 6.496, 10.119], [10.144, 4.027, 9.868], [2.061, 5.291, 10.851], [3.072, 3.489, 1.418], [9.466, 2.092, 4.037], [8.127, 5.023, 8.023], [3.242, 2.912, 9.596], [0.991, 4.843, 5.602], [8.403, 5.383, 1.347], [4.721, 0.682, 9.624], [6.388, 5.467, 3.829], [3.635, 6.044, 2.568], [4.076, 9.89, 8.118], [7.736, 3.624, 5.644]]}}, "structure_relaxed_by_dft": {"cubic_cell_side_angstrom": 11.244, "positions_angstrom": {"B": [[2.279, 6.003, 7.011], [1.431, 9.638, 9.088], [0.251, 8.737, 7.899], [1.821, 5.421, 1.822], [8.304, 7.207, 8.134], [4.48, 7.848, 8.973], [1.256, 0.755, 6.833], [4.083, 4.547, 10.723], [8.723, 11.025, 8.618], [0.059, 6.03, 9.788], [10.449, 6.168, 5.488], [4.909, 3.881, 2.601], [2.208, 1.68, 2.589], [6.569, 1.855, 9.271]], "Mo": [[3.872, 5.643, 8.693], [3.74, 1.21, 6.68], [9.97, 8.064, 1.486], [9.804, 3.031, 1.446], [0.766, 2.665, 11.099], [3.031, 8.551, 4.033], [0.722, 10.547, 0.05], [9.208, 9.15, 7.196], [0.638, 9.357, 3.211], [7.785, 3.307, 10.882], [2.057, 7.524, 8.705], [3.508, 5.837, 5.117], [0.131, 8.15, 10.46], [9.869, 0.933, 10.664], [10.07, 3.902, 6.644], [8.987, 0.824, 6.371], [6.392, 8.376, 7.43], [10.964, 10.676, 5.34], [1.073, 7.653, 5.91], [3.386, 3.821, 6.902], [0.217, 2.237, 8.182], [5.783, 9.265, 10.208], [4.584, 1.521, 2.941], [0.862, 6.457, 3.504], [2.772, 1.03, 0.486], [0.067, 0.769, 2.325], [4.209, 6.967, 11.046], [8.614, 2.105, 8.532], [2.894, 10.472, 2.28], [7.834, 7.814, 3.092], [9.56, 5.071, 3.764], [2.293, 0.414, 4.62], [10.483, 6.652, 7.748], [8.538, 9.026, 9.792], [7.656, 9.649, 5.324], [5.345, 2.459, 0.476], [1.16, 4.616, 8.392], [7.162, 3.243, 2.71], [7.781, 1.042, 1.807], [5.271, 3.443, 4.864], [6.612, 11.08, 7.705], [6.465, 6.581, 9.321], [6.78, 1.061, 4.809], [11.028, 5.606, 0.95], [9.963, 8.096, 4.496], [7.708, 9.788, 1.134], [5.191, 11.025, 0.931], [2.906, 3.344, 4.087], [3.831, 7.762, 6.709], [7.378, 0.32, 10.449]], "W": [[10.913, 10.882, 8.365], [4.716, 10.288, 5.589], [0.497, 2.235, 5.334], [4.938, 8.4, 1.839], [6.112, 10.267, 3.283], [1.935, 9.916, 6.737], [0.665, 3.561, 2.848], [5.856, 5.447, 6.658], [6.193, 2.431, 7.095], [9.178, 10.594, 3.397], [7.073, 7.384, 0.521], [3.126, 9.501, 10.764], [1.867, 7.808, 1.353], [2.078, 0.53, 9.049], [5.829, 5.042, 0.785], [5.605, 7.777, 4.726], [5.686, 3.843, 9.229], [8.144, 6.688, 5.811], [9.084, 6.469, 10.211], [10.107, 4.071, 9.911], [1.951, 5.48, 10.807], [3.043, 3.609, 1.33], [9.478, 2.057, 3.989], [8.048, 4.85, 8.093], [2.998, 2.982, 9.618], [0.988, 4.879, 5.592], [8.465, 5.352, 1.418], [4.693, 0.797, 9.605], [6.391, 5.562, 3.644], [3.822, 6.052, 2.59], [4.049, 9.928, 8.216], [7.841, 3.75, 5.426]]}}, "run_times": ["tight r²SCAN relaxation in our DFT code, 5 runs (96 to 104 atoms): 25 to 117 s each on 16 vCPUs (AMD EPYC, Intel Xeon).", "r²SCAN relaxations in our DFT code at a strain of each sign, 15 runs (96 to 104 atoms): 58 to 248 s each on 16 vCPUs (AMD EPYC, Intel Xeon)."]}